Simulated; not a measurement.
{"material": "amorphous Mg₀.₉Er₀.₁O₁.₀₅ on Si", "family": "amorphous insulators on silicon, germanium and other cubic channels", "design": {"channel": "Si", "host": "Mg", "guest": "Er", "share": 0.1, "nitrogen": 0}, "what": "one cell of amorphous Mg₀.₉Er₀.₁O₁.₀₅", "formula": "Er6Mg56O65", "method": "Quenched from the melt with the learned potential PET-MAD, which also gave the vibrations, and relaxed with its cell in r²SCAN (our DFT code). The gap with vibrations is from one snapshot, so its difference from the gap at rest is noisy. A gap is at Γ. It passes over one filled level for every 20 anions, and up to as many empty ones that are spread over fewer than ten atoms. The optical permittivity is from r²SCAN in VASP.", "check_against_measurements": {"summary": "This method failed its check, against internal photoemission from one group on 12 channels and photoemission from seven groups on silicon. Between channels, a change in the insulator's conduction edge over the channel's valence edge was 0.68 eV off (root mean square), where 0.5 was allowed and predicting no change gives 0.70. A change of insulator was 0.69 eV off for electrons, against 0.64, and 0.87 for holes, against 0.92. Without silica, both were about twice as far off as predicting no change. Against internal photoemission, the conduction edges of insulators other than silica lay 0.5 eV too low on silicon, on average, and 0.5 eV too high on germanium. Barriers for holes were 0.7 eV too high on average, and Al₂O₃'s and HfO₂'s on silicon 0.9 to 2.3 eV too high. Nine of the alloy channels weren't compared, SiGe among them. The channel's gap, which the barrier for electrons subtracts, is unchecked, as are the density, the permittivity and the bonds.", "properties": {}}, "known_limit": "Where our DFT code holds a lanthanide's 4f shell in the core, it uses pslibrary's PAW files with an added f projector. That projector was set by agreement with VASP, so a repeat in VASP isn't wholly independent.", "caveats": ["The learned potential treated Er as Y. DFT has Er with its 4f shell in the core, so the edges leave out any 4f levels.", "By our own rule, a cell is partly crystallised if its cations' strongest Bragg peak is over half a perfect crystal's. Glassy ones have 0.15 to 0.4 of it, and some lie between.", "The hybrid's gaps of these glasses can miss those of real films by about 2 eV either way. Silica's is 9.9 eV against a measured 8.9 (Afanas'ev and Stesmans, 2000)."], "quench_ps": 13.8, "partly_crystallised": false, "density_g_cm3": 3.839, "optical_permittivity_zz": 3.033, "gap_ev": {"r2scan": 3.532, "hse06": 4.473, "dielectric_dependent_pbe0": 5.952, "dielectric_dependent_pbe0_with_vibrations": 5.636}, "cations": {"Er": {"anions_around": 6.5, "median_bond_angstrom": 2.28}, "Mg": {"anions_around": 4.625, "median_bond_angstrom": 2.022}}, "largest_force_left_ev_angstrom": 0.029, "structure_from_learned_potential": {"lattice_angstrom": [[11.411, 0.0, 0.0], [0.0, 11.411, 0.0], [0.0, 0.0, 11.411]], "sites_fractional": [["O", 0.4294, 0.8867, 0.8539], ["O", 0.3429, 0.2505, 0.1917], ["Er", 0.7086, 0.0733, 0.138], ["O", 0.8668, 0.2502, 0.5704], ["O", 0.0178, 0.6187, 0.2536], ["Mg", 0.0829, 0.0199, 0.3143], ["O", 0.9422, 0.0007, 0.2022], ["Mg", 0.0104, 0.6335, 0.6103], ["O", 0.3849, 0.8578, 0.1499], ["Mg", 0.0019, 0.8762, 0.4912], ["O", 0.3892, 0.3157, 0.949], ["Mg", 0.3098, 0.3165, 0.794], ["O", 0.8988, 0.8232, 0.3675], ["Mg", 0.0387, 0.8153, 0.7859], ["O", 0.2092, 0.332, 0.6275], ["Er", 0.62, 0.5336, 0.1395], ["O", 0.1725, 0.9039, 0.8605], ["Mg", 0.8716, 0.6947, 0.9608], ["Mg", 0.6793, 0.8019, 0.1376], ["O", 0.3096, 0.0574, 0.007], ["Mg", 0.0811, 0.3352, 0.7414], ["Er", 0.5222, 0.2791, 0.2751], ["Mg", 0.5291, 0.3358, 0.8525], ["Mg", 0.4258, 0.9958, 0.2382], ["O", 0.252, 0.0268, 0.2668], ["Mg", 0.7107, 0.1735, 0.8637], ["Mg", 0.3022, 0.8068, 0.7717], ["Mg", 0.8268, 0.9847, 0.3596], ["O", 0.4184, 0.54, 0.1064], ["Mg", 0.8041, 0.3423, 0.0313], ["Mg", 0.9498, 0.8239, 0.2007], ["O", 0.0565, 0.1543, 0.7367], ["O", 0.8287, 0.6245, 0.8063], ["Mg", 0.2539, 0.2081, 0.344], ["O", 0.8319, 0.7231, 0.125], ["O", 0.772, 0.5323, 0.2744], ["Mg", 0.2196, 0.5823, 0.8327], ["O", 0.4168, 0.5427, 0.5113], ["Mg", 0.1318, 0.6813, 0.3651], ["Mg", 0.5955, 0.8413, 0.3703], ["O", 0.278, 0.667, 0.2721], ["Mg", 0.1291, 0.428, 0.5041], ["Mg", 0.7264, 0.1966, 0.4682], ["O", 0.8174, 0.0757, 0.7744], ["Mg", 0.2979, 0.657, 0.5747], ["Mg", 0.1976, 0.0766, 0.8733], ["O", 0.9942, 0.3821, 0.4042], ["O", 0.8159, 0.1817, 0.314], ["O", 0.6986, 0.3328, 0.7834], ["O", 0.4548, 0.9416, 0.4091], ["O", 0.146, 0.8559, 0.3907], ["O", 0.1477, 0.6005, 0.511], ["Mg", 0.2011, 0.1555, 0.6295], ["Mg", 0.2161, 0.1327, 0.1273], ["Mg", 0.4476, 0.0519, 0.7943], ["O", 0.9523, 0.8083, 0.6363], ["O", 0.0096, 0.0521, 0.4722], ["O", 0.0036, 0.5725, 0.9943], ["O", 0.86, 0.6086, 0.5119], ["Mg", 0.3213, 0.8817, 0.9913], ["O", 0.5482, 0.2251, 0.4603], ["Mg", 0.6911, 0.9914, 0.6629], ["O", 0.763, 0.5054, 0.0093], ["Mg", 0.9596, 0.1674, 0.1459], ["Mg", 0.6194, 0.364, 0.6141], ["Mg", 0.4404, 0.6172, 0.951], ["O", 0.0911, 0.1977, 0.2671], ["Mg", 0.799, 0.9337, 0.8778], ["Mg", 0.2822, 0.94, 0.4628], ["O", 0.0727, 0.1131, 0.0062], ["Er", 0.616, 0.5654, 0.4342], ["O", 0.5505, 0.1549, 0.8901], ["O", 0.0867, 0.6542, 0.7635], ["O", 0.525, 0.014, 0.6454], ["O", 0.6905, 0.9314, 0.2632], ["O", 0.5288, 0.1116, 0.1678], ["O", 0.9734, 0.4509, 0.6618], ["O", 0.2911, 0.1155, 0.4913], ["Mg", 0.8924, 0.5519, 0.1385], ["O", 0.9448, 0.339, 0.872], ["Mg", 0.4627, 0.0914, 0.51], ["Mg", 0.8725, 0.4355, 0.5139], ["Mg", 0.3527, 0.5183, 0.3407], ["Mg", 0.8714, 0.6547, 0.3489], ["O", 0.5671, 0.7119, 0.0284], ["O", 0.1719, 0.4364, 0.1233], ["O", 0.5833, 0.6991, 0.2706], ["Er", 0.7612, 0.7134, 0.6471], ["Mg", 0.3602, 0.3705, 0.5436], ["O", 0.1741, 0.4186, 0.8588], ["Mg", 0.4346, 0.7013, 0.1783], ["O", 0.4569, 0.3602, 0.6879], ["O", 0.2804, 0.6908, 0.9592], ["Mg", 0.0759, 0.3804, 0.2532], ["O", 0.6905, 0.9317, 0.0103], ["O", 0.1124, 0.8251, 0.1274], ["O", 0.5134, 0.4646, 0.3049], ["Mg", 0.2394, 0.851, 0.238], ["Mg", 0.4818, 0.5392, 0.6992], ["O", 0.3053, 0.1433, 0.7626], ["Mg", 0.4398, 0.1668, 0.0242], ["O", 0.936, 0.3584, 0.143], ["O", 0.6698, 0.3278, 0.158], ["Mg", 0.0601, 0.4009, 0.9975], ["O", 0.9366, 0.8518, 0.9184], ["Mg", 0.9555, 0.1601, 0.8835], ["Mg", 0.9747, 0.5338, 0.8231], ["Mg", 0.7946, 0.3594, 0.2835], ["Mg", 0.7022, 0.5154, 0.8431], ["Mg", 0.4858, 0.8582, 0.5835], ["Mg", 0.0596, 0.931, 0.0059], ["Mg", 0.9644, 0.2124, 0.4131], ["Mg", 0.9166, 0.0922, 0.6226], ["O", 0.6133, 0.7608, 0.5208], ["O", 0.3495, 0.6372, 0.7381], ["Mg", 0.8561, 0.3293, 0.7217], ["Er", 0.1612, 0.6317, 0.1022], ["O", 0.7688, 0.032, 0.5201], ["O", 0.6452, 0.5409, 0.64], ["O", 0.5363, 0.5106, 0.8642], ["Mg", 0.3312, 0.3932, 0.0856], ["O", 0.8206, 0.1706, 0.0044], ["O", 0.691, 0.8538, 0.7685], ["O", 0.7133, 0.3849, 0.4599], ["O", 0.3172, 0.8304, 0.5964], ["O", 0.2612, 0.3783, 0.3944], ["Mg", 0.5819, 0.8395, 0.9087]]}, "structure_after_r2scan": {"lattice_angstrom": [[11.529, -0.099, -0.097], [-0.099, 11.309, -0.132], [-0.097, -0.132, 11.297]], "sites_fractional": [["O", 0.4305, 0.8862, 0.8546], ["O", 0.348, 0.2558, 0.1971], ["Er", 0.7005, 0.0789, 0.1356], ["O", 0.8715, 0.2482, 0.5694], ["O", 0.0157, 0.6279, 0.2542], ["Mg", 0.0887, 0.0204, 0.3169], ["O", 0.9583, 0.9925, 0.1941], ["Mg", 0.0073, 0.6381, 0.615], ["O", 0.3838, 0.858, 0.1482], ["Mg", 0.005, 0.8785, 0.4943], ["O", 0.3871, 0.3173, 0.9467], ["Mg", 0.3042, 0.3146, 0.7927], ["O", 0.8999, 0.8255, 0.3689], ["Mg", 0.0417, 0.8209, 0.7908], ["O", 0.1998, 0.3296, 0.626], ["Er", 0.6198, 0.5341, 0.1423], ["O", 0.1819, 0.9005, 0.8519], ["Mg", 0.879, 0.7012, 0.9585], ["Mg", 0.6841, 0.8037, 0.1342], ["O", 0.3061, 0.0594, 0.0079], ["Mg", 0.075, 0.3304, 0.7416], ["Er", 0.5304, 0.2796, 0.2794], ["Mg", 0.5246, 0.3343, 0.847], ["Mg", 0.4251, 0.9982, 0.2378], ["O", 0.254, 0.0286, 0.2674], ["Mg", 0.7069, 0.1728, 0.8596], ["Mg", 0.3046, 0.8098, 0.7643], ["Mg", 0.8295, 0.9828, 0.353], ["O", 0.4263, 0.5359, 0.1095], ["Mg", 0.8015, 0.3378, 0.0367], ["Mg", 0.9597, 0.8107, 0.2067], ["O", 0.0561, 0.1482, 0.7403], ["O", 0.8274, 0.6205, 0.8072], ["Mg", 0.2565, 0.212, 0.3453], ["O", 0.8332, 0.7244, 0.1208], ["O", 0.7707, 0.5355, 0.2753], ["Mg", 0.2172, 0.5832, 0.8321], ["O", 0.4128, 0.543, 0.5101], ["Mg", 0.1358, 0.6814, 0.367], ["Mg", 0.6001, 0.8453, 0.3684], ["O", 0.2773, 0.6661, 0.2715], ["Mg", 0.1182, 0.432, 0.5094], ["Mg", 0.7341, 0.1928, 0.4653], ["O", 0.8156, 0.0755, 0.7726], ["Mg", 0.2982, 0.6564, 0.5712], ["Mg", 0.1939, 0.0735, 0.8712], ["O", 0.9861, 0.3855, 0.4009], ["O", 0.8258, 0.1738, 0.3081], ["O", 0.6929, 0.3293, 0.7745], ["O", 0.4582, 0.9427, 0.409], ["O", 0.147, 0.8577, 0.3896], ["O", 0.1426, 0.605, 0.5155], ["Mg", 0.1954, 0.1508, 0.6254], ["Mg", 0.216, 0.1366, 0.1281], ["Mg", 0.4456, 0.0512, 0.795], ["O", 0.9518, 0.8124, 0.6395], ["O", 0.0229, 0.057, 0.4799], ["O", 0.0007, 0.5713, 0.9975], ["O", 0.8574, 0.6092, 0.5155], ["Mg", 0.3152, 0.8817, 0.9883], ["O", 0.5588, 0.2226, 0.4633], ["Mg", 0.6949, 0.9851, 0.6577], ["O", 0.7557, 0.4974, 0.0126], ["Mg", 0.9566, 0.1676, 0.1523], ["Mg", 0.61, 0.3587, 0.6014], ["Mg", 0.4404, 0.6118, 0.9512], ["O", 0.0931, 0.1985, 0.271], ["Mg", 0.7976, 0.9352, 0.8784], ["Mg", 0.287, 0.9429, 0.4598], ["O", 0.0715, 0.1204, 0.0089], ["Er", 0.6228, 0.567, 0.4305], ["O", 0.5496, 0.1573, 0.8941], ["O", 0.082, 0.656, 0.771], ["O", 0.5306, 0.015, 0.6485], ["O", 0.691, 0.9362, 0.2588], ["O", 0.5265, 0.1134, 0.1688], ["O", 0.9732, 0.4509, 0.6612], ["O", 0.2981, 0.1218, 0.4919], ["Mg", 0.8888, 0.5531, 0.1366], ["O", 0.9409, 0.3367, 0.8703], ["Mg", 0.4661, 0.0953, 0.5157], ["Mg", 0.87, 0.4356, 0.5155], ["Mg", 0.3546, 0.5169, 0.3366], ["Mg", 0.8734, 0.6553, 0.3542], ["O", 0.5685, 0.7102, 0.0278], ["O", 0.1725, 0.4366, 0.1252], ["O", 0.5862, 0.698, 0.2708], ["Er", 0.7591, 0.7089, 0.6499], ["Mg", 0.3455, 0.376, 0.5438], ["O", 0.1697, 0.4177, 0.8602], ["Mg", 0.4371, 0.703, 0.1747], ["O", 0.4498, 0.3578, 0.6813], ["O", 0.2822, 0.6814, 0.9675], ["Mg", 0.0824, 0.3808, 0.2582], ["O", 0.6897, 0.9346, 0.0087], ["O", 0.1152, 0.8207, 0.1229], ["O", 0.5156, 0.4629, 0.3087], ["Mg", 0.241, 0.8497, 0.2354], ["Mg", 0.48, 0.5396, 0.6935], ["O", 0.3025, 0.1394, 0.7598], ["Mg", 0.4369, 0.17, 0.0253], ["O", 0.9369, 0.3587, 0.1451], ["O", 0.6735, 0.3201, 0.1641], ["Mg", 0.0566, 0.3977, 0.0002], ["O", 0.9382, 0.8615, 0.9197], ["Mg", 0.9522, 0.1582, 0.8841], ["Mg", 0.974, 0.5318, 0.8248], ["Mg", 0.8035, 0.3615, 0.2864], ["Mg", 0.6999, 0.5127, 0.8464], ["Mg", 0.4892, 0.8582, 0.579], ["Mg", 0.0412, 0.9444, 0.0331], ["Mg", 0.9693, 0.2129, 0.4164], ["Mg", 0.9179, 0.0897, 0.624], ["O", 0.6192, 0.7639, 0.5198], ["O", 0.3459, 0.6359, 0.7368], ["Mg", 0.8503, 0.3294, 0.7205], ["Er", 0.1591, 0.6307, 0.1011], ["O", 0.7741, 0.0282, 0.5162], ["O", 0.6414, 0.5404, 0.6313], ["O", 0.5355, 0.5104, 0.8583], ["Mg", 0.3302, 0.3941, 0.0861], ["O", 0.8184, 0.1667, 0.0047], ["O", 0.6909, 0.8493, 0.7676], ["O", 0.7171, 0.3822, 0.4521], ["O", 0.3223, 0.8306, 0.5901], ["O", 0.2469, 0.3856, 0.3929], ["Mg", 0.5806, 0.8379, 0.908]]}, "run_times": ["r²SCAN and HSE06 on the channel's crystal in our DFT code (8 atoms): 26 s on 16 vCPUs (Intel Xeon).", "melt, quench and vibrations of the glass with PET-MAD, 6 runs (127 atoms): 2,416 to 4,914 s each on 4 vCPUs (AMD EPYC).", "r²SCAN relaxation of the glass in our DFT code, 6 runs (127 atoms): 171 to 500 s each on 16 vCPUs (AMD EPYC, Intel Xeon).", "levels of the glass in our DFT code, once with HSE06 and twice with dielectric-dependent PBE0, 6 runs (127 atoms): 329 to 1,251 s each on 16 vCPUs (AMD EPYC, Intel Xeon).", "melt and quench of the insulator on the channel with PET-MAD, 10 runs (235 atoms): 672 to 1,534 s each on 16 vCPUs (AMD EPYC, Intel Xeon).", "r²SCAN relaxation of the stack in our DFT code, 10 runs (235 atoms): 161 to 289 s each on 16 vCPUs (AMD EPYC, Intel Xeon)."]}